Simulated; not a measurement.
{"material": "amorphous Si₈₅Y₉Al₆ oxynitride with 37% N", "nominal_atomic_percent": {"Al": 2.29, "N": 22.9, "O": 39.0, "Si": 32.39, "Y": 3.43}, "how_its_cells_were_made": "The learned potential PET-MAD-S 1.6 cooled 6 melts of about 99 atoms (starting temperature 3900 to 4300 K) at 86 to 95 K/ps, with its pressure corrected to DFT's, to 45% of their starting temperature, and then to 300 K in a few ps. VASP, in r²SCAN+rVV10 without spin, then relaxed each glass's atoms and volume at 0 K. Springs kept the hot anions from pairing. So fast a quench leaves more disorder than a real glass has, and the composition may really crystallise or unmix.", "cell": "Number 4 of 6. One cell's values scatter about the glass's.", "atoms_in_the_cell": {"Al": 2, "N": 23, "O": 39, "Si": 33, "Y": 3}, "structure": {"method": "A learned potential's quench, last relaxed in r²SCAN+rVV10 by our DFT code.", "cubic_cell_side_angstrom": 11.227, "positions_angstrom": {"Al": [[4.11, 0.33, 9.41], [0.26, 4.87, 8.95]], "N": [[4.83, 10.14, 8.53], [6.68, 4.11, 3.13], [7.75, 1.29, 0.71], [1.97, 2.39, 3.28], [8.59, 4.26, 0.78], [4.92, 6.79, 2.98], [2.15, 10.0, 8.58], [2.99, 0.0, 10.88], [7.48, 6.33, 10.17], [5.27, 10.55, 1.51], [0.51, 0.47, 9.26], [5.21, 1.2, 10.59], [1.99, 5.32, 9.24], [2.14, 6.86, 3.19], [3.52, 9.02, 6.11], [3.86, 1.85, 1.67], [2.76, 11.21, 3.62], [5.89, 8.09, 10.95], [7.01, 1.9, 5.0], [3.35, 7.5, 8.06], [3.05, 5.85, 5.67], [9.89, 9.44, 1.87], [7.6, 2.71, 9.93]], "O": [[10.86, 4.82, 7.34], [9.0, 1.64, 3.33], [10.12, 2.13, 10.91], [0.51, 0.37, 1.95], [4.71, 2.19, 4.06], [1.4, 7.62, 5.6], [11.17, 10.45, 6.82], [0.21, 0.56, 4.54], [8.53, 8.91, 10.66], [1.98, 0.78, 6.71], [9.19, 5.74, 5.57], [0.76, 9.74, 0.04], [9.49, 3.17, 5.59], [10.0, 9.59, 4.64], [0.6, 3.1, 9.2], [7.42, 8.96, 1.75], [7.21, 11.16, 9.43], [10.13, 5.34, 9.98], [5.76, 5.38, 0.91], [1.83, 3.45, 0.57], [6.8, 10.81, 6.77], [6.87, 2.02, 7.61], [0.41, 5.25, 4.63], [3.48, 1.74, 8.52], [0.83, 9.21, 2.89], [7.14, 8.7, 8.46], [3.05, 3.17, 6.3], [9.59, 4.62, 3.22], [8.29, 4.21, 7.64], [9.16, 0.58, 5.74], [7.64, 6.22, 2.47], [4.71, 1.08, 6.37], [9.38, 6.93, 0.77], [4.52, 5.93, 10.06], [10.22, 7.21, 3.59], [4.27, 4.92, 7.83], [5.33, 4.21, 5.47], [9.58, 2.0, 8.31], [3.43, 4.48, 2.41]], "Si": [[1.62, 10.64, 10.15], [3.31, 1.7, 6.9], [4.29, 0.57, 0.65], [7.36, 8.05, 9.91], [5.95, 9.15, 1.01], [6.34, 1.11, 6.41], [3.95, 4.53, 6.29], [2.63, 3.11, 1.87], [3.47, 6.03, 2.8], [1.11, 11.07, 7.74], [1.26, 0.84, 3.36], [8.11, 2.76, 8.35], [8.76, 1.93, 4.88], [0.26, 10.08, 1.52], [1.66, 6.25, 4.68], [5.86, 6.31, 10.84], [5.96, 3.16, 4.37], [6.86, 1.22, 10.44], [2.88, 7.44, 6.43], [10.52, 8.75, 3.37], [10.46, 10.92, 5.46], [10.13, 5.73, 4.26], [6.51, 10.21, 8.28], [8.62, 2.66, 0.09], [8.85, 8.44, 0.95], [6.09, 5.69, 2.5], [3.57, 9.23, 7.85], [9.51, 4.49, 6.6], [3.43, 6.0, 8.82], [10.78, 1.89, 9.44], [8.93, 5.66, 10.97], [3.52, 1.45, 3.3], [8.22, 4.64, 2.41]], "Y": [[7.74, 0.17, 2.47], [2.68, 3.35, 9.9], [3.02, 9.05, 3.97]]}}, "density": {"method": "The volume that VASP's r²SCAN+rVV10 gave after the learned potential's quench.", "known_error": "It was 4% from the measured density (root mean square) in 45 oxide glasses and dense films.", "g_per_cm3": 2.57}, "thermal_conductivity": {"method": "Calculated by the harmonic theory of Allen and Feldman, in r²SCAN+rVV10 without spin, by our plane-wave PAW DFT code. That relaxed the cell's atoms again at its volume, to 0.003 eV/Å, and found its force constants by perturbation theory, at 500 eV and Γ. They were interpolated to 4×4×4 wavevectors, with the long-ranged forces of the Born charges. A mode's diffusivity sums its couplings to the others by the heat flux, and we gave that sum's delta function a Gaussian's standard deviation of 1.6 meV, which is four spacings of the lower half of the modes. The modes have Bose–Einstein statistics, and the structure is frozen at every temperature. Anharmonicity, the long free paths of sound waves, any electrons' heat and a film's interfaces are left out.", "known_error": "It usually reads low, and it failed its check on films. For about 55 bulk oxide glasses at room temperature, it gave a median 0.8 of the measured value, and 0.65 to 1.1 for eight in ten. About a quarter of those were measured as diffusivities, which we multiplied by our own heat capacities. For 19 oxide and nitride films the median was 0.8 too, but that range was 0.5 to 1.6, and it predicted the changes between one laboratory's films no better than assuming none. In–Zn and In–Ga–Zn oxides read 0.45 to 0.75, and no oxide of Hf or Zr could be checked. Other temperatures are nearly unchecked, and the cold values can be much lower still, as Si₃N₄'s was at 100 K.", "at_300_k_w_per_m_k": 0.845, "along_x_y_and_z_at_300_k_w_per_m_k": [0.862, 0.836, 0.836], "by_temperature_w_per_m_k": {"100 K": 0.382, "150 K": 0.553, "200 K": 0.679, "250 K": 0.773, "300 K": 0.845, "400 K": 0.945, "500 K": 1.01, "600 K": 1.05}}, "dielectric_response": {"method": "Perturbation theory in r²SCAN+rVV10 by our DFT code, on a shifted 2×2×2 mesh, with the ions' part from the harmonic modes at Γ. One soft mode can dominate that part in a cell.", "known_error": "These weren't themselves checked against measurements. In 356 oxide cells both constants were a median 2% above those of a method in VASP, whose static constant erred by about 25% against measured oxides. That one was 1.6 to 1.8 times too high for five of nine films with much La or Zr, and only 0.4 to 0.6 of the four highest measured constants, those of Nb₂O₅, SrTa₂O₆, LaLuO₃ and a bismuth borate.", "electronic_dielectric_constant": 2.79, "static_dielectric_constant": 6.17, "mean_born_charges_e": {"Al": 2.54, "N": -2.11, "O": -1.76, "Si": 3.09, "Y": 3.37}}, "run_times": ["r²SCAN+rVV10 relaxation, perturbation theory with a field and Allen–Feldman sums in our DFT code (100 atoms): 531 s on 16 vCPUs (AMD EPYC)."]}